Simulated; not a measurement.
{"formula": "Sr2HgO2Br2", "space_group": "C2/m", "property": "effective masses", "method": {"name": "r²SCAN without spin–orbit coupling or phonons, as the bare bands' conductivity masses, averaged over each edge's carriers at 300 K", "program": "The DFT code and BoltzTraP2 26.3.1", "known_error": "We have no test on bands as narrow as its holes', whose masses depend strongly on the functional, and whose real carriers often hop as small polarons, while in our tests the electrons' masses of 12 semiconductors were 8% off HSE06's."}, "notes": ["A carrier's mass is the harmonic mean over directions.", "The distance to the next band is the least at one k-point, among the states within 0.1 eV of the edge.", "Spin–orbit coupling on its heavy atoms can change the masses markedly.", "Coordinates of k are in the reciprocal axes of the conventional cell.", "The remaining notes are on the crystal's structure and ground state.", "The gap in r²SCAN is typically 20 to 30% too narrow, by our tests."], "caution": "Some of these results are doubtful; see the notes after them.", "values": {"electron_mass_mₑ": 0.51, "electron_masses_by_direction_mₑ": {"at 9° from a": 0.44, "at 9° from the normal to the ab plane": 0.54, "along b": 0.59}, "electron_density_of_states_mass_mₑ": 0.51, "effective_density_of_conduction_states_at_300_K_per_cm3": 9e+18, "conduction_bottom_at": "Γ", "distance_to_the_next_conduction_band_eV": 1.77, "hole_mass_mₑ": 3.8, "hole_masses_by_direction_mₑ": {"at 7° from a": 2.2, "at 7° from the normal to the ab plane": 5.2, "along b": 7.0}, "hole_density_of_states_mass_mₑ": 9.1, "effective_density_of_valence_states_at_300_K_per_cm3": 6.9e+20, "valence_top_at": "near k = (0.78, 0, 0.2)", "distance_to_the_next_valence_band_eV": 0.0}, "structure": {"cell": {"a": 11.963, "b": 4.047, "c": 8.116, "beta": 122.84}, "sites": [["Sr", "4i", 0.1918, 0, 0.7652], ["Hg", "2a", 0, 0, 0], ["O", "4i", 0.1872, 0, 0.0669], ["Br", "4i", 0.4196, 0, 0.6265]], "relaxed_in": "r²SCAN", "starting_structure": "a calculated one from the Alexandria database"}, "ground_state": {"method": "r²SCAN", "program": "dft", "energy_above_hull_meV_per_atom": 0, "magnetic_order": "none"}, "notes_on_the_results": {"notes": ["HSE06 puts the valence top at zone-boundary point k = (1, 0, −0.5), so the holes' masses may differ from these."]}, "run_times": {"this_property": ["r²SCAN single point with band energies, 2 runs (7 atoms, 60 k-points): 7 s (bands at 1 k-point) and 17 s (bands at 86 k-points) on 4 vCPUs (Intel Xeon).", "r²SCAN single point with band energies, 4 runs (7 atoms, 60 k-points): from 7 s (bands at 288 k-points) to 14 s (bands at 320 k-points) on 16 vCPUs (Intel Xeon), summing to 48 s.", "BoltzTraP2, band interpolation and Boltzmann transport (7 atoms, 5 bands, 599 irreducible k-points): 7 s on 4 vCPUs (AMD EPYC).", "Together these used 15 vCPU-minutes."]}}